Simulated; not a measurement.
{"formula": "SiSe", "space_group": "C2", "property": "band gap", "method": {"name": "HSE06, without phonons or spin–orbit coupling, but for the values that name the coupling", "program": "dft"}, "notes": ["The change that spin–orbit coupling makes to the gap is from HSE06 made self-consistent with it.", "Coordinates of k are in the reciprocal axes of the conventional cell.", "The remaining notes are on the crystal's structure and ground state.", "The crystal's structure is within 0.1 Å of space group C2/m."], "caution": "The crystal's structure or ground state is in some doubt; see the notes after the results.", "structure": {"cell": {"a": 8.399, "b": 3.98, "c": 6.714, "beta": 110.86}, "sites": [["Si", "4c", 0.1737, 0, 0.4998], ["Se", "4c", 0.0811, 0.9877, 0.7845]], "relaxed_in": "r²SCAN+rVV10", "starting_structure": "a calculated one from the Alexandria database"}, "values": {"band_gap_eV": 0.36, "gap_type": "indirect", "valence_top_at": "zone-boundary point k = (1, 0, −0.5)", "conduction_bottom_at": "zone-boundary point k = (0, 0, 0.5)", "least_direct_gap_eV": 0.72, "least_direct_gap_at": "zone-boundary point k = (1, 0, −0.5)", "band_gap_with_spin_orbit_eV": 0.36, "least_direct_gap_with_spin_orbit_eV": 0.72}, "ground_state": {"method": "r²SCAN+rVV10", "program": "dft", "energy_above_hull_meV_per_atom": 99, "band_gap_eV": 0.0, "magnetic_order": "none"}, "notes_on_the_results": {"notes": ["The remaining notes are on the crystal's structure and ground state.", "The crystal's relaxation began in space group P1 with 4 atoms in the primitive cell, and ended within 0.03 Å of the higher symmetry of space group C2.", "The ground state's bands, in r²SCAN+rVV10, touch or overlap only slightly, and that functional can close a real gap."], "on_the_method": {"known_error": "In our tests on 27 semiconductors to which it gave under 1 eV, HSE06 missed the measured gap by 0.2 eV on average."}}, "run_times": {"this_property": ["HSE06 single point (4 atoms, 144 k-points): 16 s on 16 vCPUs (AMD EPYC).", "HSE06 single point with band energies, 3 runs (4 atoms): from 13 s (90 k-points, bands at 3 k-points) to 26 s (144 k-points, bands at 7 k-points) on 16 vCPUs (AMD EPYC), summing to 53 s.", "r²SCAN+SOC single point with band energies (4 atoms, 280 k-points, with a search for the band edges over many further k-points): 17 s on 16 vCPUs (AMD EPYC).", "HSE06+SOC single point with band energies, 2 runs (4 atoms, 90 k-points): 83 s (bands at 2 k-points) and 98 s (bands at 7 k-points) on 16 vCPUs (AMD EPYC).", "r²SCAN single point, 2 runs (4 atoms): 6 s (90 k-points) and 20 s (384 k-points) on 4 vCPUs (AMD EPYC).", "r²SCAN single point (4 atoms, 2,100 k-points): 35 s on 16 vCPUs (AMD EPYC).", "r²SCAN single point with band energies (4 atoms, 450 k-points, bands at 1,042 k-points): 16 s on 16 vCPUs (AMD EPYC).", "r²SCAN single point with band energies (4 atoms, 450 k-points, bands at 14 k-points): 16 s on 4 vCPUs (AMD EPYC).", "Together these used 88 vCPU-minutes."]}}